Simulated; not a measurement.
{"formula": "Sr2Pd4SnSb3", "space_group": "P-4m2", "property": "orbital make-up of the electronic states", "method": {"name": "r²SCAN, with Löwdin's projections of the states", "program": "our DFT code", "known_error": "In our tests on 61 crystals, our DFT code and VASP agreed within 0.05 eV on a centre and 1 point on a share nine times in ten, but another choice of orbitals often changes a share by 10 to 60% of itself, and typically moves a centre by 0.1 eV, or by 0.3 for an early metal's d and 0.7 for a metal's p."}, "notes": ["Our DFT code projects the states on free atoms' orbitals, made orthogonal by Löwdin's method, and our own script averages over energy, so counts and shares are approximate.", "A shell's centre is the mean energy of the middle 80% of its filled states, over all its element's atoms, and its marks are the means around their 10% and 90% points. Its count includes its share of the bonds, so a formally empty shell has one too.", "Energies are from the Fermi level, and states are counted down to −12 eV, or −17 for Sn 5s, Sn 5p, Sb 5s and Sb 5p. A shell may have gaps between its marks, so its centre is a mean and needn't be a level. Weight in a distant band can pull a mark far out, and the centre too.", "Densities of states are of both spins, and are converged to about 5%, except beside narrow peaks and in dips. Those at the Fermi level are averaged over about 0.1 eV, so beside a steep edge they take in its tail.", "The rest of the states lies in shells that aren't named, such as most elements' outer s, or in no orbital, as between the atoms. Most metals' empty p shells aren't projected on, so their neighbours' counts and shares take in part of that weight.", "The empty d shell of Sr is projected on for the shares, and not for the counts.", "The d shell of Sr is wide enough to take in part of the neighbours' states, so its weight at the Fermi level can be too high.", "These states are calculated without spin–orbit coupling, which would split Sb 5p and Sn 5p."], "values": {"filled_shells": {"Pd 4d": {"electrons_per_atom": 9.4, "centre_eV": -3.29, "lower_mark_eV": -4.7, "upper_mark_eV": -1.7}, "Sn 5s": {"electrons_per_atom": 1.6, "centre_eV": -7.28, "lower_mark_eV": -9.6, "upper_mark_eV": -1.6}, "Sn 5p": {"electrons_per_atom": 2.8, "centre_eV": -3.02, "lower_mark_eV": null, "upper_mark_eV": -0.5}, "Sb 5s": {"electrons_per_atom": 1.6, "centre_eV": -9.77, "lower_mark_eV": -10.8, "upper_mark_eV": -4.0}, "Sb 5p": {"electrons_per_atom": 3.7, "centre_eV": -3.25, "lower_mark_eV": -5.2, "upper_mark_eV": -0.5}}, "states_at_the_fermi_level_per_eV_per_atom": 0.47, "mean_states_per_eV_per_atom_in_ranges_from_the_fermi_level": {"−1.5 to 0 eV": 0.56, "−0.3 to 0 eV": 0.52, "0 to 0.3 eV": 0.45, "0 to 1.5 eV": 0.34}, "shares_at_the_fermi_level_percent": {"Sb 5p": 36, "Pd 4d": 27, "Sr 4d": 16, "Sn 5p": 8, "Sb 5s": 3, "Sn 5s": 3, "the rest": 7}, "states_at_the_fermi_level_per_eV_per_atom_of_its_element": {"Sr 4d": 0.38, "Pd 4d": 0.32, "Sn 5s": 0.14, "Sn 5p": 0.39, "Sb 5s": 0.053, "Sb 5p": 0.56}}, "structure": {"cell": {"a": 4.622, "c": 10.905}, "sites": [["Sr", "2g", 0, 0.5, 0.2408], ["Pd", "1a", 0, 0, 0], ["Pd", "1b", 0.5, 0.5, 0], ["Pd", "2g", 0, 0.5, 0.6304], ["Sn", "1c", 0.5, 0.5, 0.5], ["Sb", "1d", 0, 0, 0.5], ["Sb", "2g", 0, 0.5, 0.8731]], "relaxed_in": "r²SCAN", "starting_structure": "a calculated one from the Alexandria database"}, "ground_state": {"method": "r²SCAN", "program": "our DFT code", "energy_above_hull_meV_per_atom": 0, "magnetic_order": "none"}, "notes_on_the_results": {"notes": ["Part of Sn 5p lies far down, among the s bands, which pull its lower mark down to −6.8 eV, so that isn't given as a value.", "Within 1.5 eV of the Fermi level the density of states, per eV and atom and averaged over about 0.1 eV, is highest (0.74) at −1.10 eV. Within 1.5 eV of the Fermi level it is lowest (0.24) at +1.20 eV."]}, "run_times": {"this_property": ["Our DFT code, r²SCAN single point with density of states, 2 runs (10 atoms, 256 k-points, 1,176-point k-mesh for the density of states): 39 to 52 s each on 16 vCPUs (AMD EPYC).", "Of these, the runs added for the analysis of the shells (methods run: r²SCAN) used 14 vCPU-minutes.", "Of these, the runs added for the analysis of the Fermi level (methods run: r²SCAN) used 10 vCPU-minutes.", "A calculation may also rest on runs that weren't added for it."]}}